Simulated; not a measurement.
{"formula": "V3Ga", "space_group": "Pm-3n", "property": "altermagnetism and spin splitting", "method": {"name": "r²SCAN", "program": "dft", "known_error": "Its classing of a given order agreed with a second analysis for all 137 antiferromagnets in our tests, so it is as sure as the calculated order and structure."}, "notes": ["The remaining notes are on the crystal's structure and ground state.", "A real form can lie above another if it is made at high pressure or temperature. DFT can also misrank two forms, as r²SCAN puts rutile above anatase, and hcp Co above bcc.", "r²SCAN can give a metal moments that are too large, or that the real one lacks, and can choose the wrong order."], "caution": "The crystal's structure or ground state is in some doubt; see the notes after the results.", "values": {"is_altermagnet": false, "largest_spin_moment_within_a_sphere_μB": 1.19}, "structure": {"cell": {"a": 4.815}, "sites": [["V", "6c", 0.25, 0, 0.5], ["Ga", "2a", 0, 0, 0]], "relaxed_in": "r²SCAN", "starting_structure": "a calculated one from the Materials Project"}, "ground_state": {"method": "r²SCAN", "program": "dft", "energy_above_hull_meV_per_atom": 29, "magnetic_order": "antiferromagnetic"}, "notes_on_the_results": {"notes": ["In the calculated order, spins are opposed in all of the V–V pairs at 2.41 Å and in half at 2.95 Å. The real crystal's pattern can be another.", "It isn't an altermagnet, since an inversion takes one spin's atoms to the other's, which makes the two spins' bands the same at every k-point. None of the orders that were searched is one.", "The remaining notes are on the crystal's structure and ground state.", "The crystal lies 29 meV per atom above another structure of this formula, one from our own calculations in space group Fm-3m.", "In its magnetic order, a distortion strains the crystal by up to 0.8% and shifts atoms by up to 0.05 Å, which is averaged out in the structure that is given."]}}